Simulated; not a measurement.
{"formula": "C4H10N8O8", "space_group": "P2_1/c", "property": "orbital make-up of the electronic states", "method": {"name": "r²SCAN+rVV10, with Löwdin's projections of the states", "program": "our DFT code", "known_error": "In our tests on 61 crystals, our DFT code and VASP agreed within 0.05 eV on a centre and 1 point on a share nine times in ten, but another choice of orbitals often changes a share by 10 to 60% of itself, and typically moves a centre by 0.1 eV, or by 0.3 for an early metal's d and 0.7 for a metal's p."}, "notes": ["Our DFT code projects the states on free atoms' orbitals, made orthogonal by Löwdin's method, and our own script averages over energy, so counts and shares are approximate.", "A shell's centre is the mean energy of the middle 80% of its filled states, over all its element's atoms, and its marks are the means around their 10% and 90% points. Its count includes its share of the bonds, so a formally empty shell has one too.", "Energies are from the valence-band top, and states are counted down to −12 eV. A shell may have gaps between its marks, so its centre is a mean and needn't be a level. Weight in a distant band can pull a mark far out, and the centre too.", "The shares of the highest filled and the lowest empty state are means over any states that are degenerate with them. Those within 0.3 eV can differ, since a flatter band nearby can outweigh that state.", "The rest of the states lies in shells that aren't named, such as most elements' outer s, or in no orbital, as between the atoms.", "The remaining notes are on the crystal's structure and ground state.", "In a crystal of molecules, the gap in r²SCAN+rVV10 was typically 35 to 45% narrower than by G₀W₀ in our tests."], "caution": "Some of these results are doubtful; see the notes after them.", "values": {"filled_shells": {"C 2p": {"electrons_per_atom": 2.8, "centre_eV": -5.3, "lower_mark_eV": -9.0, "upper_mark_eV": -2.2}, "H 1s": {"electrons_per_atom": 0.6, "centre_eV": -6.2, "lower_mark_eV": -10.3, "upper_mark_eV": -2.9}, "O 2p": {"electrons_per_atom": 4.4, "centre_eV": -3.01, "lower_mark_eV": -8.1, "upper_mark_eV": -0.8}, "N 2p": {"electrons_per_atom": 2.6, "centre_eV": -5.94, "lower_mark_eV": -9.5, "upper_mark_eV": -0.8}}, "shares_within_0.3_eV_of_the_valence_band_top_percent": {"N 2p": 51, "O 2p": 27, "C 2p": 18, "H 1s": 2, "the rest": 2}, "shares_within_0.3_eV_of_the_conduction_band_bottom_percent": {"N 2p": 50, "O 2p": 42, "C 2p": 2, "H 1s": 1, "the rest": 5}, "shares_of_the_highest_filled_state_percent": {"N 2p": 50, "O 2p": 28, "C 2p": 19, "H 1s": 1, "the rest": 2}, "shares_of_the_lowest_empty_state_percent": {"N 2p": 50, "O 2p": 41, "H 1s": 2, "C 2p": 1, "the rest": 6}}, "structure": {"cell": {"a": 7.597, "b": 6.284, "c": 12.989, "beta": 122.88}, "sites": [["C", "4e", 0.074, 0.0972, 0.0172], ["C", "4e", 0.2765, 0.0342, 0.025], ["H", "4e", 0.0069, 0.7216, 0.5516], ["H", "4e", 0.2336, 0.1034, 0.2161], ["H", "4e", 0.2374, 0.5454, 0.441], ["H", "4e", 0.3378, 0.1691, 0.4675], ["H", "4e", 0.3725, 0.5723, 0.6018], ["O", "4e", 0.0786, 0.1183, 0.7535], ["O", "4e", 0.1195, 0.5767, 0.9452], ["O", "4e", 0.3967, 0.7005, 0.2618], ["O", "4e", 0.4065, 0.511, 0.8582], ["N", "4e", 0.0248, 0.1632, 0.6478], ["N", "4e", 0.1345, 0.1836, 0.1353], ["N", "4e", 0.3984, 0.2186, 0.0349], ["N", "4e", 0.464, 0.695, 0.8558]], "relaxed_in": "r²SCAN+rVV10", "starting_structure": "a measured one from the Crystallography Open Database"}, "ground_state": {"method": "r²SCAN+rVV10", "program": "our DFT code", "energy_above_hull_meV_per_atom": 599, "magnetic_order": "none"}, "notes_on_the_results": {"notes": ["What a shell has below the lowest energy that is counted, as in the 2s bands of N, O and F, is left out, so its count can be short. That limit may run through a band here, so the marks and centres of H 1s may depend on it.", "The remaining notes are on the crystal's structure and ground state.", "Its volume ends 6% smaller than in the measured structure from which it began. The calculation leaves out thermal and zero-point expansion."]}, "run_times": {"this_property": ["Our DFT code, r²SCAN+rVV10 single point with density of states (60 atoms, 48 k-points, 360-point k-mesh for the density of states): 2.1 min on 16 vCPUs (Intel Xeon)."]}}